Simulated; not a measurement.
{"formula": "BaZn3Al4", "space_group": "P4/mmm", "property": "optical response and colour of a metal", "method": {"name": "r²SCAN", "program": "dft", "known_error": "In our tests on 21 metals, its reflectance near 633 nm missed the measured one by 4 percentage points in the median, but by 19 to 28 in copper, TiN and AuAl₂, and in an earlier test by 38 in VN."}, "notes": ["The spectrum is that of independent particles, without local fields or spin–orbit coupling. The free electrons' damping isn't calculated, but taken as 0.1 eV. The transitions between bands are smeared by 0.1 eV, and their lifetimes, which would smooth peaks and dips, are left out.", "A reflectance is a flat surface's at normal incidence, and the colour is that of its mirror reflection in daylight. They and ε are means over polarisations. The film is free-standing and has that mean ε, and the sunlight is AM1.5G. The sphere is far smaller than the wavelength, and a value for a range is a mean over photon energy.", "The lowest plasmon is taken as the first energy at which ε₁ rises through zero with an ε₂ under 2, or under 5 if that zero is sharp. The strongest peak of energy loss can lie far higher. Over 8 eV ε₁ often grazes zero, so the plasmon can be many eV wide, and another zero could have counted. Its energy hasn't been tested against measurement."], "structure": {"cell": {"a": 4.367, "c": 8.472}, "sites": [["Ba", "1a", 0, 0, 0], ["Zn", "1b", 0, 0, 0.5], ["Zn", "2h", 0.5, 0.5, 0.1547], ["Al", "4i", 0, 0.5, 0.3299]], "relaxed_in": "r²SCAN", "starting_structure": "a calculated one from the Alexandria database"}, "values": {"unscreened_plasma_energy_of_free_electrons_eV": 5.45, "least_unscreened_plasma_energy_over_polarisations_eV": 3.09, "polarisation_of_plasmon_and_onset": "across c", "lowest_plasmon_eV": 11.93, "interband_onset_eV": null, "reflectance_percent": {"450 nm": 64, "550 nm": 57, "633 nm": 59, "650 nm": 58}, "permittivity_at_633_nm": {"ε1": 0.0, "ε2": 29}, "interband_ε2": {"0.5 eV": 46, "0.75 eV": 37, "1 eV": 30, "1.25 eV": 21, "1.5 eV": 15, "2 eV": 27, "3 eV": 20, "5 eV": 3.4}, "plasmonic_quality_−ε1/ε2_at_633_nm": 0.0, "colour_CIELAB": {"L*": 81, "a*": 2, "b*": -5, "C*": 5}, "sunlight_absorbed_by_an_opaque_piece_percent": 36, "daylight_through_a_10_nm_film_percent": 17, "width_of_hyperbolic_range_eV": 0.0, "absorption_of_a_small_sphere_in_water_um2_per_um3": {"400 to 700 nm": 10, "700 to 1350 nm": 5.7}, "mean_interband_ε2_from_800_to_2500_nm": 29}, "ground_state": {"method": "r²SCAN", "program": "dft", "energy_above_hull_meV_per_atom": 38, "magnetic_order": "none"}, "notes_on_the_results": {"notes": ["The free electrons' plasma energy is 5.45 eV (6.3 across c and 3.1 along c). The plasmon is given for light polarised across c, where the crystal conducts best. That polarisation's ε₁ first rises through zero at 1.54 eV, but with an ε₂ of 12 that is too damped to count as a plasmon. The lowest zero that is sharp, or has little loss, is the plasmon at 11.93 eV.", "Up to 8 eV, the mean ε₂ of the transitions between bands has a local peak of 29 at 2.5 eV. For light polarised across c, the ε₂ of the transitions between bands is already over 1 at 0.3 eV, the lowest energy that is looked at, so no onset is given. A clear window, in which it stays under 1 just above the plasmon, is looked for only where the plasmon lies under 5 eV.", "At 633 nm, by axis, ε is −4.2 + 32i across c and 8.3 + 21i along c. Depending on the polarisation, it reflects 63% across c and 50% along c, a contrast of 13 points.", "Between 0.5 and 5 eV, a small sphere of it in water absorbs with its most prominent peak at 1.51 eV, where its cross-section for each volume is 11 μm² per μm³ and ε is −2.4 + 12i for the polarisation that absorbs most. By 5 eV that cross-section has risen further, to 78. The sphere's plasmon needs ε₁ near −3.5 and a small ε₂.", "From 0.48 eV to 1.19 eV, ε₁ is negative for one polarisation and positive for another, and that is the widest of several such stretches. But to count as hyperbolic it has to be larger in size than ε₂ in both, and no such range is 0.05 eV wide. Within that stretch it comes nearest at 0.80 eV, where ε is −59 + 42i across c and 22 + 39i along c."]}, "run_times": {"this_property": ["r²SCAN single point with independent-particle optics (8 atoms, 384 k-points, 192-point k-mesh for the optics, 82 bands, k·p interpolation between the k-points): 45 s on 4 vCPUs (AMD EPYC)."]}}